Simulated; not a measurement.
{"formula": "SrPd4Bi2", "space_group": "P4_2/mnm", "property": "optical response and colour of a metal", "method": {"name": "r²SCAN", "program": "dft", "known_error": "In our tests on 21 metals, its reflectance near 633 nm missed the measured one by 4 percentage points in the median, but by 19 to 28 in copper, TiN and AuAl₂, and in an earlier test by 38 in VN."}, "notes": ["The spectrum is that of independent particles, without local fields or spin–orbit coupling. The free electrons' damping isn't calculated, but taken as 0.1 eV. The transitions between bands are smeared by 0.1 eV, and their lifetimes, which would smooth peaks and dips, are left out.", "A reflectance is a flat surface's at normal incidence, and the colour is that of its mirror reflection in daylight. They and ε are means over polarisations. The film is free-standing and has that mean ε, and the sunlight is AM1.5G. The sphere is far smaller than the wavelength, and a value for a range is a mean over photon energy.", "The lowest plasmon is taken as the first energy at which ε₁ rises through zero with an ε₂ under 2, or under 5 if that zero is sharp. The strongest peak of energy loss can lie far higher. Over 8 eV ε₁ often grazes zero, so the plasmon can be many eV wide, and another zero could have counted. Its energy hasn't been tested against measurement."], "structure": {"cell": {"a": 8.326, "c": 4.332}, "sites": [["Sr", "2a", 0, 0, 0], ["Pd", "8i", 0.1422, 0.5918, 0], ["Bi", "4f", 0.2823, 0.2823, 0]], "relaxed_in": "r²SCAN", "starting_structure": "a calculated one from the Alexandria database"}, "values": {"unscreened_plasma_energy_of_free_electrons_eV": 3.3, "least_unscreened_plasma_energy_over_polarisations_eV": 2.71, "polarisation_of_plasmon_and_onset": "along c", "lowest_plasmon_eV": 11.43, "interband_onset_eV": null, "reflectance_percent": {"450 nm": 49, "550 nm": 56, "633 nm": 62, "650 nm": 63}, "permittivity_at_633_nm": {"ε1": -8.0, "ε2": 16}, "interband_ε2": {"0.5 eV": 64, "0.75 eV": 59, "1 eV": 40, "1.25 eV": 28, "1.5 eV": 27, "2 eV": 15, "3 eV": 8.3, "5 eV": 5.3}, "plasmonic_quality_−ε1/ε2_at_633_nm": 0.49, "colour_CIELAB": {"L*": 80, "a*": 3, "b*": 8, "C*": 8}, "sunlight_absorbed_by_an_opaque_piece_percent": 39, "daylight_through_a_10_nm_film_percent": 33, "width_of_hyperbolic_range_eV": 0.0, "absorption_of_a_small_sphere_in_water_um2_per_um3": {"400 to 700 nm": 24, "700 to 1350 nm": 4.8}, "mean_interband_ε2_from_800_to_2500_nm": 42}, "ground_state": {"method": "r²SCAN", "program": "dft", "energy_above_hull_meV_per_atom": 37, "magnetic_order": "none"}, "notes_on_the_results": {"notes": ["The free electrons' plasma energy is 3.30 eV (2.7 across c and 4.3 along c). The plasmon is given for light polarised along c, where the crystal conducts best. That polarisation's ε₁ first rises through zero at 4.13 eV, but with an ε₂ of 6.3 that is too damped to count as a plasmon. The lowest zero that is sharp, or has little loss, is the plasmon at 11.43 eV.", "For light polarised along c, the ε₂ of the transitions between bands is already over 1 at 0.3 eV, the lowest energy that is looked at, so no onset is given. A clear window, in which it stays under 1 just above the plasmon, is looked for only where the plasmon lies under 5 eV.", "The absorption of a small sphere of it in water has no strong, clear peak between 0.5 and 5 eV, but rises to 66 μm² per μm³ by 5 eV. The sphere's plasmon needs ε₁ near −3.5 and a small ε₂.", "From 5.69 eV to 6.65 eV, ε₁ is negative for one polarisation and positive for another, and that is the widest of several such stretches. But to count as hyperbolic it has to be larger in size than ε₂ in both, and no such range is 0.05 eV wide. Within that stretch it comes nearest at 5.93 eV, where ε is 0.40 + 4.7i across c and −0.43 + 5.2i along c.", "The remaining notes are on the crystal's structure and ground state.", "Another structure of this formula, one built by analogy with a form of BaPd₄Bi₂, in space group I4/mcm, lies 31 meV per atom below the crystal."]}, "run_times": {"this_property": ["r²SCAN single point with independent-particle optics (14 atoms, 192 k-points, 96-point k-mesh for the optics, 250 bands, k·p interpolation between the k-points): 5.2 min on 4 vCPUs (Intel Xeon)."]}}